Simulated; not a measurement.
{"material": "amorphous Sc₀.₈Hf₀.₂O₁.₃₇N₀.₁₅ on GaN", "family": "amorphous insulators on GaN and silicon carbide", "design": {"channel": "GaN", "host": "Sc", "guest": "Hf", "share": 0.2, "nitrogen": 0.1}, "what": "one cell of amorphous Sc₀.₈Hf₀.₂O₁.₃₇N₀.₁₅", "formula": "Hf8Sc32N6O55", "method": "Quenched from the melt with the learned potential PET-MAD, which also gave the vibrations, and relaxed with its cell in r²SCAN (our DFT code). The gap with vibrations is from one snapshot, so its difference from the gap at rest is noisy. A gap is at Γ. It passes over one filled level for every 20 anions, and up to as many empty ones that are spread over fewer than ten atoms. The optical permittivity is from r²SCAN in VASP.", "check_against_measurements": {"summary": "Barriers for holes were compared with 18 photoemission values from three groups, mostly of simple oxides on GaN. A change of insulator within one group's values was 0.63 eV off, against 1.03 eV for predicting no change, but among the metal oxides alone it was hardly better than predicting no change. Barriers for electrons failed the same check (1.6 eV off, no better than no change), and oxynitrides, the interface's own dipole and the other properties are unchecked.", "properties": {"barrier for holes": {"bar": "missed, with an error in a change of 0.63 eV, where 0.5 was allowed and predicting no change gives 1.03", "least_change_taken_as_resolved": "0.65 eV"}}, "failed": {"barrier for electrons": "an error in a change of 1.63 eV, against a bar of 0.50 and 1.60 for predicting no change"}}, "known_limit": "Against 12 measured cases on GaN and SiC, ten of this method's conduction edges were within about 0.8 eV, as often high as low. MgO's was about 3 eV too low, and that of an oxide of Al and Ti 1.5 eV too high. So a change in the barrier for electrons between insulators was no better than predicting none.", "caveats": ["By our own rule, a cell is partly crystallised if its cations' strongest Bragg peak is over half a perfect crystal's. Glassy ones have 0.15 to 0.4 of it, and some lie between.", "The hybrid's gaps of these glasses can miss those of real films by about 2 eV either way. Silica's is 9.9 eV against a measured 8.9 (Afanas'ev and Stesmans, 2000), and MgO's barriers on GaN are 2.3 eV for holes and 0.1 for electrons, against a measured 1.2 and 2.8 (Supardan and colleagues, 2019)."], "quench_ps": 14.4, "partly_crystallised": true, "gap_ev": {"r2scan": 3.503, "hse06": 4.435, "dielectric_dependent_pbe0": 5.037, "dielectric_dependent_pbe0_with_vibrations": 5.005}, "cations": {"Hf": {"anions_around": 5.875, "median_bond_angstrom": 2.092}, "Sc": {"anions_around": 5.719, "median_bond_angstrom": 2.116}}, "largest_force_left_ev_angstrom": 0.028, "structure_from_learned_potential": {"lattice_angstrom": [[10.977, 0.0, 0.0], [0.0, 10.977, 0.0], [0.0, 0.0, 10.977]], "sites_fractional": [["O", 0.6512, 0.3738, 0.5203], ["Sc", 0.2159, 0.6673, 0.6952], ["Sc", 0.2631, 0.3776, 0.6986], ["O", 0.9072, 0.2043, 0.884], ["Hf", 0.3575, 0.0872, 0.5208], ["O", 0.8142, 0.3045, 0.6791], ["O", 0.1117, 0.7529, 0.823], ["Hf", 0.3905, 0.9029, 0.2548], ["O", 0.0758, 0.6671, 0.07], ["O", 0.8542, 0.5122, 0.5464], ["Sc", 0.1341, 0.5162, 0.1708], ["O", 0.5161, 0.5977, 0.9106], ["O", 0.8261, 0.1127, 0.0904], ["O", 0.9826, 0.4716, 0.8347], ["Sc", 0.8211, 0.4815, 0.7414], ["Sc", 0.3454, 0.5607, 0.9898], ["O", 0.7284, 0.9483, 0.3355], ["O", 0.8468, 0.6939, 0.2653], ["Sc", 0.8907, 0.0204, 0.4024], ["O", 0.0144, 0.3423, 0.506], ["N", 0.3966, 0.0681, 0.8252], ["Sc", 0.6758, 0.5569, 0.4938], ["N", 0.4996, 0.7588, 0.3069], ["Sc", 0.8877, 0.7636, 0.1028], ["N", 0.5051, 0.9495, 0.106], ["O", 0.5121, 0.4326, 0.1032], ["O", 0.0257, 0.5363, 0.3231], ["O", 0.9844, 0.4123, 0.1143], ["O", 0.3101, 0.8224, 0.4199], ["O", 0.1778, 0.0043, 0.9495], ["Sc", 0.986, 0.8521, 0.6963], ["Sc", 0.4344, 0.9125, 0.735], ["Sc", 0.0757, 0.3403, 0.9498], ["O", 0.8089, 0.9266, 0.6903], ["O", 0.2209, 0.9207, 0.1811], ["O", 0.4583, 0.3901, 0.6899], ["O", 0.3028, 0.5399, 0.8048], ["Sc", 0.1442, 0.2443, 0.4277], ["O", 0.4552, 0.0344, 0.3637], ["Sc", 0.6824, 0.7704, 0.2677], ["Sc", 0.4447, 0.0962, 0.0023], ["O", 0.5837, 0.8242, 0.8199], ["O", 0.4826, 0.5662, 0.4833], ["O", 0.5146, 0.9318, 0.5719], ["Sc", 0.9868, 0.6354, 0.9018], ["Hf", 0.214, 0.0789, 0.789], ["N", 0.293, 0.2617, 0.5425], ["Sc", 0.655, 0.5192, 0.0053], ["Sc", 0.6184, 0.2828, 0.7011], ["Hf", 0.632, 0.3328, 0.2299], ["O", 0.0885, 0.7324, 0.5722], ["Sc", 0.1727, 0.8307, 0.0163], ["Sc", 0.4578, 0.3586, 0.4972], ["O", 0.4658, 0.3629, 0.3147], ["Sc", 0.3371, 0.346, 0.1626], ["O", 0.6862, 0.3991, 0.8535], ["O", 0.8706, 0.6995, 0.7558], ["Sc", 0.4869, 0.5713, 0.2556], ["Sc", 0.6193, 0.0587, 0.4545], ["O", 0.9977, 0.1348, 0.3109], ["N", 0.2558, 0.9709, 0.636], ["O", 0.3169, 0.5566, 0.1973], ["O", 0.5257, 0.1809, 0.556], ["Sc", 0.9889, 0.0538, 0.9635], ["Sc", 0.8614, 0.5113, 0.2247], ["O", 0.7516, 0.3784, 0.0942], ["O", 0.9884, 0.9397, 0.5185], ["Hf", 0.8367, 0.3178, 0.4954], ["O", 0.6648, 0.7466, 0.5143], ["Sc", 0.1626, 0.895, 0.4904], ["Hf", 0.7105, 0.7762, 0.6975], ["Sc", 0.7407, 0.2425, 0.952], ["Hf", 0.4679, 0.7568, 0.4897], ["Sc", 0.0355, 0.5457, 0.4998], ["Sc", 0.9274, 0.246, 0.1791], ["O", 0.5994, 0.6624, 0.1199], ["O", 0.8005, 0.1308, 0.5179], ["O", 0.6709, 0.5165, 0.3038], ["O", 0.1909, 0.3045, 0.2688], ["Sc", 0.1799, 0.1067, 0.1978], ["O", 0.6551, 0.165, 0.3007], ["O", 0.1713, 0.2578, 0.8022], ["Sc", 0.8492, 0.1155, 0.7237], ["O", 0.6629, 0.5866, 0.6897], ["N", 0.2247, 0.4195, 0.0254], ["O", 0.6821, 0.1461, 0.8018], ["O", 0.8237, 0.3411, 0.3108], ["Hf", 0.6723, 0.0348, 0.1627], ["O", 0.5966, 0.1863, 0.0676], ["O", 0.3927, 0.7259, 0.6675], ["O", 0.7364, 0.8653, 0.1128], ["O", 0.0144, 0.023, 0.7721], ["Sc", 0.4809, 0.5674, 0.7387], ["O", 0.0665, 0.1825, 0.072], ["O", 0.9834, 0.8809, 0.0105], ["Sc", 0.529, 0.784, 0.0016], ["O", 0.1832, 0.5106, 0.6005], ["O", 0.2146, 0.0663, 0.3974], ["O", 0.8286, 0.618, 0.0089], ["O", 0.3441, 0.7518, 0.9987], ["O", 0.333, 0.1663, 0.1239]]}, "structure_after_r2scan": {"lattice_angstrom": [[11.098, -0.204, -0.244], [-0.204, 10.782, -0.216], [-0.244, -0.216, 11.039]], "sites_fractional": [["O", 0.6487, 0.3733, 0.5207], ["Sc", 0.2238, 0.6665, 0.699], ["Sc", 0.2677, 0.3742, 0.6996], ["O", 0.9088, 0.2044, 0.889], ["Hf", 0.3539, 0.0789, 0.514], ["O", 0.812, 0.3073, 0.6797], ["O", 0.127, 0.7537, 0.8258], ["Hf", 0.3902, 0.8833, 0.2425], ["O", 0.0691, 0.6751, 0.0685], ["O", 0.854, 0.5125, 0.5482], ["Sc", 0.1297, 0.5345, 0.1733], ["O", 0.5194, 0.6076, 0.9089], ["O", 0.8197, 0.1242, 0.0952], ["O", 0.9852, 0.474, 0.837], ["Sc", 0.8198, 0.4859, 0.7498], ["Sc", 0.3554, 0.5548, 0.9922], ["O", 0.7255, 0.9476, 0.3279], ["O", 0.8535, 0.6986, 0.243], ["Sc", 0.8871, 0.0135, 0.4081], ["O", 0.0078, 0.3368, 0.5059], ["N", 0.401, 0.0729, 0.8309], ["Sc", 0.6758, 0.5594, 0.5008], ["N", 0.5085, 0.7572, 0.3126], ["Sc", 0.8738, 0.7671, 0.0809], ["N", 0.5021, 0.9521, 0.1059], ["O", 0.4932, 0.4382, 0.097], ["O", 0.026, 0.5408, 0.3292], ["O", 0.9806, 0.4133, 0.1174], ["O", 0.309, 0.8134, 0.4112], ["O", 0.185, 0.0031, 0.9457], ["Sc", 0.9917, 0.8543, 0.6883], ["Sc", 0.4473, 0.9223, 0.7341], ["Sc", 0.0705, 0.343, 0.9486], ["O", 0.8175, 0.9308, 0.6918], ["O", 0.2181, 0.9153, 0.179], ["O", 0.4618, 0.3911, 0.6883], ["O", 0.31, 0.5393, 0.8077], ["Sc", 0.1365, 0.2361, 0.4333], ["O", 0.4439, 0.0258, 0.3555], ["Sc", 0.6872, 0.7608, 0.265], ["Sc", 0.4369, 0.1, 0.0123], ["O", 0.5916, 0.8339, 0.8228], ["O", 0.484, 0.564, 0.4889], ["O", 0.5097, 0.9377, 0.5664], ["Sc", 0.9924, 0.6473, 0.8946], ["Hf", 0.22, 0.0785, 0.7868], ["N", 0.2935, 0.256, 0.5432], ["Sc", 0.6538, 0.5223, 0.9991], ["Sc", 0.6171, 0.2813, 0.6999], ["Hf", 0.6263, 0.3298, 0.2227], ["O", 0.0937, 0.7251, 0.5751], ["Sc", 0.1795, 0.8278, 0.0124], ["Sc", 0.4568, 0.3582, 0.4953], ["O", 0.4707, 0.3664, 0.3114], ["Sc", 0.3222, 0.3537, 0.1745], ["O", 0.6862, 0.3954, 0.8543], ["O", 0.8829, 0.7035, 0.7452], ["Sc", 0.4878, 0.5672, 0.2582], ["Sc", 0.6115, 0.0561, 0.447], ["O", 0.9913, 0.1265, 0.3191], ["N", 0.2584, 0.9663, 0.6331], ["O", 0.3111, 0.5526, 0.225], ["O", 0.5231, 0.18, 0.5501], ["Sc", 0.0001, 0.0496, 0.9517], ["Sc", 0.8622, 0.5093, 0.2342], ["O", 0.7416, 0.3963, 0.0981], ["O", 0.9897, 0.926, 0.5143], ["Hf", 0.8292, 0.3182, 0.4954], ["O", 0.6637, 0.7514, 0.5298], ["Sc", 0.1618, 0.8789, 0.4836], ["Hf", 0.718, 0.7786, 0.7082], ["Sc", 0.7432, 0.2426, 0.9543], ["Hf", 0.4653, 0.7563, 0.4892], ["Sc", 0.036, 0.5394, 0.5063], ["Sc", 0.9417, 0.2424, 0.1881], ["O", 0.6016, 0.6603, 0.1226], ["O", 0.7962, 0.1266, 0.5172], ["O", 0.6754, 0.5303, 0.3124], ["O", 0.1821, 0.2943, 0.2766], ["Sc", 0.1847, 0.1017, 0.2024], ["O", 0.6421, 0.1651, 0.301], ["O", 0.1766, 0.259, 0.8066], ["Sc", 0.8488, 0.1211, 0.7232], ["O", 0.6663, 0.5866, 0.6973], ["N", 0.2163, 0.4301, 0.0332], ["O", 0.6848, 0.1444, 0.7983], ["O", 0.8181, 0.3373, 0.3095], ["Hf", 0.6718, 0.036, 0.1619], ["O", 0.5968, 0.1926, 0.069], ["O", 0.3969, 0.7295, 0.6689], ["O", 0.7242, 0.8639, 0.0992], ["O", 0.0243, 0.031, 0.7649], ["Sc", 0.4839, 0.5732, 0.7361], ["O", 0.0683, 0.1752, 0.0775], ["O", 0.977, 0.8735, 0.9851], ["Sc", 0.545, 0.788, 0.0038], ["O", 0.188, 0.5049, 0.6024], ["O", 0.2046, 0.0568, 0.3977], ["O", 0.815, 0.6276, 0.9676], ["O", 0.3493, 0.7458, 0.0292], ["O", 0.3306, 0.1717, 0.131]]}, "run_times": ["r²SCAN and HSE06 on the channel's crystal in our DFT code (4 atoms): 11 s on 16 vCPUs (Intel Xeon).", "melt, quench and vibrations of the glass with PET-MAD, 6 runs (101 atoms): 1,634 to 2,618 s each on 4 vCPUs (AMD EPYC).", "r²SCAN relaxation of the glass in our DFT code, 6 runs (101 atoms): 165 to 549 s each on 16 vCPUs (Intel Xeon).", "levels of the glass in our DFT code, once with HSE06 and twice with dielectric-dependent PBE0, 6 runs (101 atoms): 316 to 961 s each on 16 vCPUs (Intel Xeon).", "melt and quench of the insulator on the channel with PET-MAD, 10 runs (290 atoms): 712 to 1,581 s each on 16 vCPUs (AMD EPYC, Intel Xeon).", "r²SCAN relaxation of the stack in our DFT code, 10 runs (380 atoms): 387 to 1,246 s each on 16 vCPUs (Intel Xeon)."]}